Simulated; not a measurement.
{"formula": "C9H10EuN3O9", "space_group": "P-1", "property": "band gap", "method": {"name": "HSE06, without phonons or spin–orbit coupling", "program": "dft", "known_error": "We have no test on trivalent europium, whose empty 4f level may set the gap, and in our tests on three chalcogenides of divalent europium, whose gaps start from 4f levels, HSE06 was 1 to 1.5 eV narrower than the measured gap."}, "notes": ["HSE06 with spin–orbit coupling isn't set up here for magnets.", "Spin–orbit coupling, which is left out, splits a partly filled f shell, and may change this gap markedly.", "Coordinates of k are in the reciprocal axes of the conventional cell.", "The remaining notes are on the crystal's structure and ground state.", "r²SCAN puts Eu's filled 4f levels too high, which narrows the gap of a compound of divalent Eu or closes it, and its volume can be 5% too small. It also binds trivalent Eu too weakly, by about 0.6 eV for each Eu atom beyond its usual error, in our test against measurement.", "r²SCAN+rVV10 can choose the wrong magnetic order, or give one to a crystal that really has none."], "caution": "The crystal's structure or ground state is in some doubt; see the notes after the results.", "values": {"band_gap_eV": 2.42, "gap_type": "direct", "valence_top_at": "zone-boundary point k = (0.5, 0, 0.5)", "conduction_bottom_at": "zone-boundary point k = (0.5, 0, 0.5)", "least_direct_gap_eV": 2.42, "band_gap_with_spin_orbit_eV": null}, "structure": {"cell": {"a": 7.995, "b": 9.111, "c": 10.081, "alpha": 66.05, "beta": 73.41, "gamma": 81.64}, "sites": [["Eu", "2i", 0.1199, 0.4428, 0.2049], ["C", "2i", 0.0263, 0.5887, 0.4562], ["C", "2i", 0.0659, 0.7833, 0.8888], ["C", "2i", 0.1822, 0.9175, 0.8449], ["C", "2i", 0.223, 0.9513, 0.9575], ["C", "2i", 0.2509, 1.0043, 0.6937], ["C", "2i", 0.3312, 0.0735, 0.9225], ["C", "2i", 0.3663, 0.1236, 0.6577], ["C", "2i", 0.4054, 0.1572, 0.7697], ["C", "2i", 0.4776, 0.4652, 0.9491], ["O", "2i", -0.0115, 0.786, 0.794], ["O", "2i", 0.013, 0.3222, 0.4705], ["O", "2i", 0.0493, 0.671, 0.0155], ["O", "2i", 0.1041, 0.6299, 0.3211], ["O", "2i", 0.1812, 0.9573, 0.367], ["O", "2i", 0.1958, 0.5094, 0.7264], ["O", "2i", 0.321, 0.4359, 0.9728], ["O", "2i", 0.3394, 0.2293, 0.2857], ["O", "2i", 0.3983, 0.5568, 0.1506], ["N", "2i", 0.4478, 0.6864, 0.4555], ["N", "2i", 0.4603, 0.2239, 0.5215], ["N", "2i", 0.4791, 0.7239, 0.3079], ["H", "2i", 0.0944, 0.0296, 0.319], ["H", "2i", 0.1218, 0.8574, 0.4314], ["H", "2i", 0.1648, 0.8794, 0.0741], ["H", "2i", 0.2197, 0.9778, 0.608], ["H", "2i", 0.2516, 0.4694, 0.8099], ["H", "2i", 0.2812, 0.5696, 0.6348], ["H", "2i", 0.3007, 0.1185, 0.3268], ["H", "2i", 0.3578, 0.1021, 1.0087], ["H", "2i", 0.3973, 0.2348, 0.3578], ["H", "2i", 0.421, 0.6637, 0.267]], "relaxed_in": "r²SCAN+rVV10", "starting_structure": "a measured one from the Crystallography Open Database"}, "ground_state": {"method": "r²SCAN+rVV10", "program": "dft", "energy_above_hull_meV_per_atom": 159, "band_gap_eV": 0.32, "magnetic_order": "ferromagnetic", "kind_of_order_is_decided_in_this_method": false}, "notes_on_the_results": {"notes": ["Both edges belong to the majority spin.", "The conduction bands are as low at Γ, to within 0.01 eV.", "The remaining notes are on the crystal's structure and ground state.", "Its Eu has a moment of about 6 μB, which marks it as trivalent, or nearly so. The real trivalent ion has no moment in its ground state, since its orbital moment, which is left out here, cancels its spin. r²SCAN+rVV10 also puts its one empty majority-spin 4f level at or just above the Fermi level, which closes any real gap or makes it far too narrow.", "The magnetic order is undecided, since the lowest states are too close to rank with confidence."]}, "run_times": {"this_property": ["HSE06 single point with band energies (64 atoms, 12 k-points, bands at 7 k-points, spin-polarised): 89 s on 32 vCPUs (AMD EPYC)."]}}